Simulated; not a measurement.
{"formula": "Ra2LaMoO6", "space_group": "C2/m", "property": "electric field gradients and quadrupole couplings", "method": {"name": "r²SCAN+U (U = 2.7 eV on Mo)", "program": "dft", "known_error": "In our tests on 74 crystals, none a known magnet or with a U, 83 quadrupole couplings lay typically 10% from the measured ones, but small ones can be far off, and in four salts with nearly degenerate d orbitals Fe's Mössbauer splittings were mostly 1.6 to 3 times too large."}, "notes": ["The gradients are for atoms at rest. Vzz is the tensor's principal value of largest size. A coupling is the size of eQVzz/h, for the isotope's tabulated quadrupole moment Q (Stone, IAEA, INDC(NDS)-0833, 2021). A site's number counts its element's sites in the structure's order.", "We haven't compared a gradient at Ra with measurement, so the known error doesn't cover it.", "The gradients are those of the magnetic state, whose order, uneven filling of the orbitals or slight distortion can give a site a gradient or an asymmetry that the structure's symmetry forbids. Where it makes a site's atoms differ, the largest is given. An NQR line leaves out the hyperfine field of that order, which would split it.", "The values leave out spin–orbit coupling.", "The remaining notes are on the crystal's structure and ground state.", "Nearly all the compounds of Ra from which the hull is built are copies of like elements' compounds, so a missing competing phase is likelier than usual.", "The gap in r²SCAN+U may be too narrow, but a U on Mo or W can also open a gap in a crystal that is really a metal.", "r²SCAN+U can choose the wrong magnetic order, or give one to a crystal that really has none.", "A U can give moments to a compound with one d electron that really has none, as it does the metal SrVO₃, and VO₂, whose ions really pair."], "caution": "The crystal's structure or ground state is in some doubt; see the notes after the results.", "structure": {"cell": {"a": 8.609, "b": 8.79, "c": 6.129, "beta": 134.53}, "sites": [["Ra", "4g", 0, 0.2512, 0], ["La", "2c", 0, 0, 0.5], ["Mo", "2d", 0, 0.5, 0.5], ["O", "4h", 0, 0.2693, 0.5], ["O", "4i", 0.2537, 0, 0.4489], ["O", "4i", 0.2955, 0, 0.0392]], "relaxed_in": "r²SCAN+U (U = 2.7 eV on Mo)", "starting_structure": "a guess, made by putting other elements into another crystal's structure, with its cell estimated from like compounds, by learned potentials and a fit to DFT's volumes"}, "values": {"sites": {"Ra": {"Vzz_1e21_V_per_m2": 7.4, "asymmetry": 0.44}, "La": {"Vzz_1e21_V_per_m2": 5.8, "asymmetry": 0.04, "Vzz_axis": "along a (towards a neighbouring O)", "isotope": "139La", "quadrupole_coupling_size_MHz": 28.9, "highest_NQR_line_MHz": 6.19}, "Mo": {"Vzz_1e21_V_per_m2": 6.07, "asymmetry": 0.09, "isotope": "95Mo", "quadrupole_coupling_size_MHz": 3.23, "highest_NQR_line_MHz": 0.967}, "O1": {"Vzz_1e21_V_per_m2": -2.0, "asymmetry": 0.22, "isotope": "17O", "quadrupole_coupling_size_MHz": 1.24, "highest_NQR_line_MHz": 0.368}, "O2": {"Vzz_1e21_V_per_m2": -0.98, "asymmetry": 0.15, "isotope": "17O", "quadrupole_coupling_size_MHz": 0.606, "highest_NQR_line_MHz": 0.181}, "O3": {"Vzz_1e21_V_per_m2": -2.0, "asymmetry": 0.65, "isotope": "17O", "quadrupole_coupling_size_MHz": 1.24, "highest_NQR_line_MHz": 0.347}}}, "ground_state": {"method": "r²SCAN+U", "program": "dft", "energy_above_hull_meV_per_atom": 0, "magnetic_order": "antiferromagnetic"}, "notes_on_the_results": {"notes": ["The remaining notes are on the crystal's structure and ground state.", "The crystal's relaxation began in space group P-1 with 10 atoms in the primitive cell, and ended within 0.03 Å of the higher symmetry of space group C2/m.", "The electrons with a U may settle in several states, and this is the lowest that a search found in this cell."]}, "run_times": {"this_property": ["r²SCAN+U single point with electric field gradients (20 atoms, 108 k-points, spin-polarised): 49 s on 16 vCPUs (Intel Xeon)."]}}